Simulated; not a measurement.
{"formula": "Al4(P2S6)3", "space_group": "C2", "property": "band gap under pressure", "method": {"name": "r²SCAN+rVV10, from cells of slightly less and more volume with the shape and atoms relaxed, at 0 K", "program": "dft", "known_error": "In our tests of r²SCAN on nine mostly stiff crystals without moments, the gap's dE/d ln V was on average 1.0 eV from the measured one and its dE/dP 7 meV per GPa, though a soft crystal's error per GPa can be many times that."}, "notes": ["Its molecules, chains or layers are only weakly bound to one another, so the modulus, and any slope per GPa, is rough.", "The remaining notes are on the crystal's structure and ground state.", "The gap in r²SCAN+rVV10 is typically 20 to 30% too narrow, by our tests."], "structure": {"cell": {"a": 17.579, "b": 10.152, "c": 6.72, "beta": 106.93}, "sites": [["Al", "2a", 0, 0, 0], ["Al", "2a", 0, 0.3489, 0], ["Al", "4c", 0.1741, 0.5222, 0.0011], ["P", "4c", 0.015, 0.6827, 0.1686], ["P", "4c", 0.1462, 0.1757, 0.8327], ["P", "4c", 0.1881, 0.1874, 0.1693], ["S", "4c", 0.08, 0.8466, 0.2535], ["S", "4c", 0.0773, 0.0158, 0.7556], ["S", "4c", 0.0784, 0.1773, 0.2327], ["S", "4c", 0.0853, 0.5127, 0.2326], ["S", "4c", 0.087, 0.6712, 0.7557], ["S", "4c", 0.0859, 0.3555, 0.7675], ["S", "4c", 0.246, 0.3584, 0.2469], ["S", "4c", 0.2467, 0.1782, 0.7478], ["S", "4c", 0.2485, 0.5214, 0.7483]], "relaxed_in": "r²SCAN+rVV10", "starting_structure": "a calculated one from the Materials Project"}, "values": {"gap_slope_with_pressure_meV_per_GPa": -54.8, "gap_slope_with_log_volume_eV": 1.43, "least_direct_gap_slope_with_log_volume_eV": null, "hydrostatic_bulk_modulus_GPa": 26.2}, "ground_state": {"method": "r²SCAN+rVV10", "program": "dft", "energy_above_hull_meV_per_atom": 0, "band_gap_eV": 2.55, "magnetic_order": "none"}, "notes_on_the_results": {"notes": ["With 2% less and more volume (steps of 0.02 in ln V), and the shape and atoms relaxed, the pressure changes by +0.58 and −0.47 GPa, which is a bulk modulus of 26.2 GPa. Each 1% of volume changes a by 0.15%, b by 0.15% and c by 0.65%, and the angles too.", "The r²SCAN+rVV10 gap changes by −31 meV when squeezed and by +26 meV when stretched, so dE/d ln V is 1.43 eV and dE/dP is −54.8 meV per GPa.", "The least direct gap is given no slope, since the cell folds the bands of a smaller one."]}, "run_times": {"this_property": ["r²SCAN+rVV10 relaxation in a fixed cell, 9 runs (28 atoms, 60 k-points): from 19 s (1 step) to 51 s (3 steps) on 16 vCPUs (AMD EPYC), summing to 6.1 min.", "r²SCAN+rVV10 single point with band energies, 3 runs (28 atoms, 24 k-points, bands at 42 k-points): 18 to 21 s each on 16 vCPUs (AMD EPYC), summing to 59 s.", "Together these used 1.9 vCPU-hours."]}}